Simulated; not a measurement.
{"formula": "KAgS2O7", "space_group": "P-1", "property": "spin–orbit splittings at the band edges", "method": {"name": "r²SCAN with spin–orbit coupling", "program": "dft", "known_error": "In our tests on 11 semiconductors with no atom heavier than tellurium, r²SCAN's split-off energies were typically 5% under the measured ones (in Carrier and Wei, arXiv:cond-mat/0403409), while its gaps are usually too narrow, and its spin splittings have had only one test against measurement (Sakano et al., arXiv:1205.3005)."}, "notes": ["The bands, and so the gap, were made self-consistent with spin–orbit coupling, with no atom moved.", "The crystal has an inversion, which with time reversal keeps every level twofold, so no band's spins are split.", "Coordinates of k are in the reciprocal axes of the conventional cell.", "The remaining notes are on the crystal's structure and ground state.", "r²SCAN puts Cu's and Ag's filled d levels too high, so such a compound's gap is typically 0.8 to 1.5 eV too narrow, and can close."], "values": {"r²SCAN_gap_without_the_coupling_eV": 3.51, "r²SCAN_gap_with_the_coupling_eV": 3.46, "valence_top_at": "zone-boundary point k = (0, 0.5, 0)", "conduction_bottom_at": "Γ", "valence_spin_splitting_meV": 0, "valence_spin_splitting_coefficient_α_eV_Å": 0, "conduction_spin_splitting_meV": 0, "conduction_spin_splitting_coefficient_α_eV_Å": 0}, "structure": {"cell": {"a": 6.049, "b": 7.298, "c": 7.278, "alpha": 98.74, "beta": 90.51, "gamma": 97.18}, "sites": [["K", "2i", 0.2071, 0.2812, 0.4386], ["Ag", "2i", 0.191, 0.1358, 0.9212], ["S", "2i", 0.2808, 0.6625, 0.8924], ["S", "2i", 0.2999, 0.7792, 0.3007], ["O", "2i", 0.1067, 0.7799, 0.8687], ["O", "2i", 0.134, 0.9059, 0.2873], ["O", "2i", 0.2341, 0.4738, 0.7962], ["O", "2i", 0.2694, 0.6244, 0.1093], ["O", "2i", 0.2529, 0.6578, 0.4386], ["O", "2i", 0.4728, 0.1294, 0.6925], ["O", "2i", 0.5029, 0.7553, 0.8687]], "relaxed_in": "r²SCAN", "starting_structure": "a guess, made by putting other elements into another crystal's structure, and relaxing or resizing it with learned potentials"}, "ground_state": {"method": "r²SCAN", "program": "dft", "energy_above_hull_meV_per_atom": 0, "magnetic_order": "none"}, "notes_on_the_results": {"notes": ["Without the coupling, neither edge is a threefold level that lies clear of the other bands, so no split-off energy is given."]}, "run_times": {"this_property": ["r²SCAN+SOC single point with band energies (22 atoms, 36 k-points, with a search for the band edges over many further k-points): 36 s on 16 vCPUs (Intel Xeon)."]}}